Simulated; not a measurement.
{"formula": "Ti4Ni2O", "space_group": "Fd-3m", "property": "relaxed structure and ground state", "method": {"name": "r²SCANh", "program": "dft", "in_general": "The crystal is relaxed with density functional theory in a plane-wave PAW code, using r²SCANh, a hybrid of r²SCAN with a tenth of exact exchange, with spin. DFT starts from a learned potential's guess (PET-MAD or PET-OMat) where that lies near the starting structure, and from the starting structure too where the guess goes far. A few collinear magnetic orders are tried wherever a moment survives, and the relaxation keeps the starting symmetry unless such an order lowers it. All this is at 0 K, for perfectly ordered crystals, without zero-point energy, spin–orbit coupling, a Hubbard U or long-range dispersion forces. Here r²SCAN relaxes each crystal first and searches its magnetic orders. r²SCANh then relaxes it again on a coarser k-mesh, and its energy is corrected to the usual mesh by the change that r²SCAN shows between the two. That leaves an error of about 2 meV per atom in an insulator, and up to 20 in a metal. Where both functionals give a crystal no moments and a gap of over 0.15 eV, and r²SCAN shows that the coarser mesh displaces its structure, that is corrected in the same way.", "caveats": ["Elemental Ni's magnetic order and energy are in doubt, since its d orbitals have several states. In our tests in HSE06, a ferromagnet of lower symmetry lay 0.05 eV per atom below the cubic one that was compared."]}, "notes": ["r²SCANh began from r²SCAN's result, and ran on a coarser k-mesh. Its energy is corrected to the usual mesh by the change that r²SCAN shows between the two, which in a metal leaves it uncertain by 5 to 20 meV per atom.", "Elemental Ni's magnetic order and energy are in doubt, since its d orbitals have several states. In our tests in HSE06, a ferromagnet of lower symmetry lay 0.05 eV per atom below the cubic one that was compared."], "values": {"volume_Å3_per_atom": 12.77, "density_g_per_cm3": 6.04, "formation_energy_eV_per_atom": -1.157, "band_gap_eV": 0.0, "magnetic_order": "ferromagnetic", "net_spin_moment_μB_per_formula_unit": 3.11, "largest_atomic_spin_moment_μB": 0.52}, "structure": {"origin_choice": 2, "cell": {"a": 11.266}, "sites": [["Ti", "16c", 0, 0, 0], ["Ti", "48f", 0.442, 0.125, 0.125], ["Ni", "32e", 0.2067, 0.2067, 0.2067], ["O", "16d", 0.5, 0.5, 0.5]], "relaxed_in": "r²SCANh", "starting_structure": "a measured one from the Crystallography Open Database", "before_relaxation": {"space_group": "Fd-3m", "origin_choice": 2, "cell": {"a": 11.328}, "sites": [["Ti", "16c", 0, 0, 0], ["Ti", "48f", 0.437, 0.125, 0.125], ["Ni", "32e", 0.209, 0.209, 0.209], ["O", "16d", 0.5, 0.5, 0.5]]}}, "measured": ["Measured at an unlisted temperature: a = 11.328 Å (Transactions of the Metallurgical Society of AIME 227, 674, 1963; COD 1527849). The relaxed volume is 1.6% smaller. In the measured cell, the relaxed fractional coordinates put every atom within 0.06 Å of its measured place."], "notes_on_the_results": {"notes": ["Relaxed Ti₄Ni₂O: space group Fd-3m, 28 atoms in the primitive cell, 12.77 Å³ per atom, 6.04 g/cm³", "Neighbours: Ti1 has 6 Ni at 2.43 Å and 6 Ti at 2.94 Å [icosahedron]. Ti2 has 2 O at 2.10 Å (144° apart), 4 Ni (2 at 2.69 and 2 at 2.95 Å) and 10 Ti (4 at 2.92, 2 at 2.94 and 4 at 3.01 Å). Ni has 9 Ti (3 at 2.43, 3 at 2.69 and 3 at 2.95 Å) and 3 Ni at 2.60 Å. O has 6 Ti at 2.10 Å [OTi₆ octahedron].", "Formation energy: −1.157 eV per atom, from ω-Ti (space group P6/mmm, ferrimagnetic in the lowest state that our search found in r²SCANh, unlike the real metal; r²SCANh puts this form 41 meV per atom lower than hcp Ti), ferromagnetic fcc Ni (space group Fm-3m) and O₂ molecules.", "Magnetism: undecided, since its best parallel and opposed orders are too close to rank. The results here are for the one that is ferromagnetic, with a net moment of 3.11 μB per formula unit (μ₀M = 0.406 T). The pairs that O bridges at over 140° are Ti–O–Ti at 4.19 Å (180°). The moments within atomic spheres, whose radii are about 0.4 of each atom's shortest bond and so grow with it, are Ti2 0.47, Ni 0.52 μB. r²SCAN searched the magnetic orders from 12 collinear starts, and its best with opposed spins was then relaxed in r²SCANh too. In r²SCANh that lies 23 meV per magnetic atom above parallel spins, give or take 28 on these k-meshes, which is too little to rank them. In r²SCAN itself, the best order with opposed spins lies 6.7 meV per magnetic atom above parallel spins.", "r²SCAN had relaxed the crystal to 12.83 Å³ per atom.", "Band gap (r²SCANh): none, so it is a metal. The run keeps the crystal's symmetry, so it would miss a gap that needs orbitals or charges to order."]}, "run_times": {"this_calculation": ["r²SCAN single point, 3 runs (28 atoms): from 20 s (32 k-points, spin-polarised) to 32 s (3×3×3 k-mesh, spin-polarised) on 4 vCPUs, summing to 75 s.", "r²SCAN single point, 12 runs (spin-polarised): from 9 s (28 atoms, 128 k-points, light settings) to 4.5 min (56 atoms, 256 k-points) on 16 vCPUs, summing to 13 min.", "r²SCAN relaxation, 4 runs (spin-polarised, 6 steps): from 35 s to 93 s (both of those: 28 atoms, 5×5×5 k-mesh) on 16 vCPUs, summing to 5.0 min.", "r²SCAN single point, 7 runs (28 atoms, 5×5×5 k-mesh, spin-polarised, light settings): 22 s to 2.2 min each on 16 vCPUs, summing to 7.7 min.", "r²SCANh single point, 3 runs (spin-polarised): from 3.9 min (28 atoms, 32 k-points) to 28 min (56 atoms, 16 k-points) on 32 vCPUs (AMD EPYC), summing to 38 min.", "PBEsol+U single point, 8 runs (spin-polarised): from 15 s (28 atoms, 2×2×2 k-mesh) to 1.9 min (56 atoms, 4 k-points) on 4 vCPUs (Intel Xeon), summing to 5.4 min.", "PBEsol+U search for the lowest filling of the orbitals (28 atoms, 2×2×2 k-mesh, spin-polarised, light settings): 68 s on 4 vCPUs (Intel Xeon).", "PBEsol+U search for the lowest filling of the orbitals (56 atoms, 4 k-points, spin-polarised, light settings): 11 min on 16 vCPUs (AMD EPYC).", "r²SCANh single point, with its SCF unconverged, 2 runs (56 atoms, 16 k-points, spin-polarised): 14 to 15 min each on 32 vCPUs.", "r²SCANh relaxation, 2 runs (spin-polarised, 5 steps): 11 min (28 atoms, 32 k-points) and 94 min (56 atoms, 16 k-points) on 32 vCPUs (AMD EPYC).", "Together these used 103 vCPU-hours."]}}